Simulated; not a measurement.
{"formula": "MgCrO4", "space_group": "C2/m", "property": "relaxed structure and formation energy", "method": {"name": "r²SCAN", "program": "dft", "known_error": "On oxides and halides in our tests, it missed measured formation enthalpies by 0.07 eV per atom and volumes by 1% on average. Its competing phases and elements may have used any of our builds. Put on one zero, their energies agreed within 0.13 meV per atom in nine of ten, but about one magnetic run in fifty ended in another state."}, "notes": ["A learned potential took the relaxation's first steps, and DFT finished it. No distortion of lower symmetry was looked for, except any that an order of spins or orbitals brings, so the crystal may be unstable against one.", "The hull is built from a list of measured and predicted phases of these elements, in the same method. Most of those were relaxed by a learned potential and then loosely by DFT, which in a few left the potential's cell as it was.", "In our tests the cohesive energies of 22 transition metals missed by 0.4 eV per atom on average, and a compound carries its elements' errors in proportion.", "A label such as Mg1 counts that element's sites, in the structure's order.", "The formation energy is relative to hcp Mg, antiferromagnetic bcc Cr and O₂ molecules.", "A real form can lie above another if it is made at high pressure or temperature. DFT can also misrank two forms, as r²SCAN puts rutile above anatase, and hcp Co above bcc.", "In a chromate or an alkali metal's vanadate, the gap in r²SCAN can be too wide, as four were by 15 to 23% in our tests."], "values": {"formation_energy_eV_per_atom": -2.264, "energy_above_hull_meV_per_atom": 14, "cohesive_energy_eV_per_atom": 5.02, "band_gap_eV": 2.64, "gap_is_direct": true, "least_direct_gap_eV": 2.64, "density_g_per_cm3": 3.15, "volume_Å3_per_atom": 12.34, "magnetic_order": "none", "dimensions_of_bonding": 3, "is_polar": false, "nearest_neighbours_Å": {"Cr–O": 1.61, "Mg–O": 2.02}, "neighbours": {"Mg1 and Mg2": "6 O at 2.02 to 2.15 Å [MgO₆ octahedron, angles 80 to 100°]", "Cr1 and Cr2": "4 O at 1.61 to 1.73 Å [CrO₄ tetrahedron, angles 107 to 114°]", "O1": "1 Cr at 1.73 Å and 3 Mg (1 at 2.14 and 2 at 2.15 Å)", "O2, O4 and O5": "1 Cr at 1.61 Å and 1 Mg at 2.02 to 2.07 Å", "O3": "1 Cr at 1.67 Å and 2 Mg at 2.09 and 2.10 Å"}, "shortest_distances_of_other_pairs_Å": {"Mg–Mg": 3.23, "Mg–Cr": 3.3}, "lowest_mixture_of_other_formulas": [{"formula": "MgCr2O7", "space_group": "R-3", "share_of_atoms": 0.833, "formation_energy_eV_per_atom": -2.04, "structure_is_from": "our own calculations"}, {"formula": "MgO", "space_group": "Fm-3m", "share_of_atoms": 0.167, "formation_energy_eV_per_atom": -2.973, "structure_is_from": "the Materials Project"}], "energy_above_that_mixture_meV_per_atom": -68}, "measured": ["Measured on MgCrO4 (phase not stated): formation enthalpy -321.1 kcal/mol (298 K).", "Measured on MgCrO4 (phase not stated): formation enthalpy -318.3 kcal/mol.", "Measured: volume 12.47 Å³/atom (diffraction)."], "structure": {"cell": {"a": 9.92, "b": 9.125, "c": 6.743, "beta": 103.89}, "sites": [["Mg", "4g", 0, 0.1806, 0], ["Mg", "4i", 0.2043, 0, 0.3641], ["Cr", "4h", 0, 0.2551, 0.5], ["Cr", "4i", 0.2754, 0, 0.9108], ["O", "4i", 0.143, 0, 0.0373], ["O", "4i", 0.2135, 0, 0.6667], ["O", "8j", 0.0441, 0.1556, 0.3167], ["O", "8j", 0.133, 0.3533, 0.6038], ["O", "8j", 0.136, 0.3524, 0.0233]], "relaxed_in": "r²SCAN", "before_relaxation": {"source": "a calculated one from the Materials Project", "space_group": "C2/m", "cell": {"a": 10.065, "b": 9.277, "c": 6.842, "beta": 103.78}, "sites": [["Mg", "4g", 0, 0.1819, 0], ["Mg", "4i", 0.2033, 0, 0.3661], ["Cr", "4h", 0, 0.2562, 0.5], ["Cr", "4i", 0.2745, 0, 0.9118], ["O", "4i", 0.1423, 0, 0.0395], ["O", "4i", 0.2119, 0, 0.6676], ["O", "8j", 0.0444, 0.1568, 0.3163], ["O", "8j", 0.1332, 0.3546, 0.6029], ["O", "8j", 0.1363, 0.3526, 0.0234]]}}, "notes_on_the_results": {"notes": ["Through its 6 O, Mg1 shares edges with 3 Mg, and corners with 6 Cr. Through its 6 O, Mg2 shares edges with 2 Mg, and corners with 6 Cr. Through its 4 O, each Cr shares corners with 6 Mg.", "The crystal lies 14 meV per atom above another structure of this formula, one from the Materials Project in space group Cmcm. That structure has a formation energy of −2.278 eV per atom and 12.1 Å³ per atom, and is listed with 12 atoms in its primitive cell. On its own mesh of k-points, that structure's gap is 2.7 eV in r²SCAN. The Materials Project or the COD lists a sample in that space group.", "The relaxed crystal is itself among the listed phases, one from the Materials Project, and the Materials Project or the COD lists a sample in its space group.", "No moments survive from a start with parallel spins.", "The band gap is direct, at Γ."]}, "run_times": {"relaxation_and_ground_state": ["The learned potential PET-OMat, first guess at the structure, which DFT may not use (24 atoms): 10 s on 4 vCPUs (AMD EPYC).", "r²SCAN single point, 2 runs (24 atoms): 19 s (147 k-points) and 26 s (36 k-points, spin-polarised) on 4 vCPUs (Intel Xeon 6975P-C).", "r²SCAN relaxation (24 atoms, 36 k-points, 5 steps): 12 s on 4 vCPUs (AMD EPYC 9R45).", "r²SCAN single point with band energies, 2 runs (24 atoms, 36 k-points): 14 s (bands at 20 k-points) and 30 s (bands at 86 k-points) on 4 vCPUs (Intel Xeon 6975P-C).", "Together these used 7.4 vCPU-minutes."]}}